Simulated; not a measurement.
{"formula": "Co2GeO3", "space_group": "P-1", "property": "dielectric response", "method": {"name": "r²SCAN+U (U = 2.3 eV on Co) finite displacements for the vibrations and the Born charges, by forces and Berry phases, and HSE06 perturbation theory for the electronic permittivity, at 0 K, in its magnetic order", "program": "dft", "known_error": "In our tests of this method on magnetic insulators in which HSE06 gave a value, most of them with a U, the electronic permittivity was typically 5% from the measured one (12 crystals, whose mean errors reached 10%), and the static one typically 7% (15, many measured at room temperature, whose mean errors reached 21%)."}, "notes": ["Perturbation theory here doesn't take r²SCAN with spin, so the electronic permittivity is HSE06's, on the same structure.", "The indices and the reflectance, at normal incidence, hold well below the gap and above the vibrations, and the polarisability is by Clausius and Mossotti's relation. A single permittivity is a mean over directions, and the single index and the reflectance follow from the mean electronic permittivity. The principal indices are listed lowest first, and the birefringence is their spread.", "Tensors have x along a and y in the plane of a and b, and a Born tensor is that of the atom at its site's listed position, with a row for each direction of the field. An element's sites are numbered in the structure's order.", "The listed frequencies are harmonic, at Γ and transverse, with each degenerate set given once. Stability away from Γ wasn't calculated.", "The remaining notes are on the crystal's structure and ground state.", "In our tests on oxides, the gap in r²SCAN with a U missed measured ones by 0.5 eV on average, and was about as often too wide as too narrow.", "r²SCAN+U can choose the wrong magnetic order, or give one to a crystal that really has none."], "caution": "The crystal's structure or ground state is in some doubt; see the notes after the results.", "structure": {"cell": {"a": 5.024, "b": 5.338, "c": 6.082, "alpha": 90.89, "beta": 92.87, "gamma": 113.14}, "sites": [["Co", "2i", 0.0222, 0.3579, 0.2044], ["Co", "2i", 0.2265, 0.9274, 0.3757], ["Ge", "2i", 0.3891, 0.3154, 0.7594], ["O", "2i", 0.0423, 0.2849, 0.8819], ["O", "2i", 0.1794, 0.2737, 0.4857], ["O", "2i", 0.3607, 0.9505, 0.718]], "relaxed_in": "r²SCAN+U (U = 2.3 eV on Co)", "starting_structure": "a calculated one from the Alexandria database"}, "values": {"static_permittivity": 11.2, "electronic_permittivity": 5.04, "ionic_permittivity": 6.13, "refractive_index": 2.24, "principal_refractive_indices": [2.089, 2.274, 2.362], "birefringence": 0.274, "reflectance_below_the_gap": 0.147, "electronic_polarisability_Å3_per_formula_unit": 10.3, "static_permittivity_tensor": [[13.2, 1.4, 0.27], [1.4, 11.1, 1.06], [0.27, 1.06, 9.25]], "electronic_permittivity_tensor": [[5.51, 0.23, -0.09], [0.23, 4.79, 0.39], [-0.09, 0.39, 4.81]], "born_charges_e": [{"site": "Co1", "mean": 2.27, "tensor": [[2.21, 0.13, 0.37], [0.39, 2.12, -0.53], [0.19, -0.39, 2.48]]}, {"site": "Co2", "mean": 2.23, "tensor": [[2.71, 0.27, -0.23], [0.21, 1.96, 0.6], [-0.16, 0.49, 2.02]]}, {"site": "Ge", "mean": 2.37, "tensor": [[2.39, 0.06, 0.1], [-0.27, 2.31, 0.41], [0.13, 0.38, 2.4]]}, {"site": "O1", "mean": -2.35, "tensor": [[-3.09, -0.07, -0.07], [0, -1.51, -0.34], [0.47, -0.37, -2.46]]}, {"site": "O2", "mean": -2.29, "tensor": [[-2.09, -0.17, -0.33], [-0.16, -1.86, 0.04], [-0.63, 0.12, -2.93]]}, {"site": "O3", "mean": -2.22, "tensor": [[-2.14, -0.22, 0.15], [-0.18, -3.02, -0.18], [-0.01, -0.23, -1.51]]}], "infrared_active_frequencies_cm-1": [131, 156, 173, 223, 227, 247, 285, 293, 325, 382, 430, 465, 490, 539, 664], "permittivity_that_each_adds": [0.01, 0.78, 0.08, 0.14, 0.24, 0.31, 0.19, 0.31, 0.69, 0.92, 0.92, 0.44, 0.55, 0.47, 0.08], "other_optical_frequencies_cm-1": [88, 106, 126, 149, 170, 193, 195, 261, 282, 297, 315, 376, 423, 454, 467, 491, 564, 636], "highest_polar_longitudinal_frequency_cm-1": 705}, "ground_state": {"method": "r²SCAN+U", "program": "dft", "energy_above_hull_meV_per_atom": 261, "magnetic_order": "antiferromagnetic"}, "notes_on_the_results": {"notes": ["Of the 6.13 that the ions add to the mean permittivity, 0.92 comes from the vibration at 382 cm⁻¹ (kinetic energy 77% O and 21% Co), 0.92 from that at 430 cm⁻¹ (84% O) and 0.78 from that at 156 cm⁻¹ (81% Co and 12% Ge). The polar vibrations' mean frequency, weighted by what each adds and taken over inverse squares, is 282 cm⁻¹.", "The lowest optical vibration's kinetic energy is 44% Co, 43% Ge and 12% O, and the highest one's 97% O.", "The structure's symmetry forbids piezoelectricity.", "For comparison, the crystal was relaxed again and calculated wholly in PBEsol, with a U of 3.32 eV on Co. Its volume there is 2.4% smaller. Its gap on the k-mesh is then 1.25 eV. That gives a mean electronic permittivity of 6.84 and a static one of 13.4, with the lowest vibration at 89 cm⁻¹. That relaxation, and any run in PBEsol with phonons or Berry phases, count in this record's times, but not in its values.", "The remaining notes are on the crystal's structure and ground state.", "The crystal's relaxation began in space group C2/c with 12 atoms in the primitive cell, and didn't keep that symmetry.", "The lowest calculated mixture of competing phases rests on the fitted energy of Co, with which that metal's compounds are usually off by 0.1 eV for each of its atoms, and seldom by over 0.3. Alloys and other metal-rich compounds of Co are left out in r²SCAN+U, and one of them might lower the mixture."]}, "run_times": {"this_property": ["r²SCAN+U finite-difference Γ-point phonons with their ground state (24 atoms, 48 k-points, spin-polarised): 28 min on 16 vCPUs (AMD EPYC).", "r²SCAN+U single point with Berry-phase polarisation, 37 runs (24 atoms, 90 k-points, spin-polarised): 30 s to 1.8 min each on 16 vCPUs (AMD EPYC), summing to 38 min.", "HSE06 single point (24 atoms, 18 k-points, spin-polarised): 12 min on 16 vCPUs (AMD EPYC).", "HSE06 DFPT permittivity and Born charges with their ground state (24 atoms, 18 k-points, further k-points of its own for the field's response, spin-polarised): 8.3 min on 32 vCPUs (AMD EPYC).", "PBEsol+U single point, 4 runs (24 atoms, spin-polarised): from 10 s (18 k-points, light settings) to 32 s (32 k-points) on 4 vCPUs (AMD EPYC), summing to 75 s.", "PBEsol+U single point (24 atoms, 126 k-points, spin-polarised): 20 s on 16 vCPUs (AMD EPYC).", "PBEsol+U search for the lowest filling of the orbitals, 2 runs (24 atoms, 12 k-points, spin-polarised, light settings): 15 to 98 s each on 4 vCPUs (AMD EPYC).", "PBEsol+U relaxation (24 atoms, 32 k-points, spin-polarised, 7 steps): 19 s on 16 vCPUs (AMD EPYC).", "PBEsol+U single point with band energies, 3 runs (24 atoms, 126 k-points, spin-polarised): from 22 s (bands at 30 k-points) to 59 s (bands at 140 k-points) on 16 vCPUs (AMD EPYC), summing to 1.9 min.", "PBEsol+U DFPT Γ-point phonons, permittivity and Born charges with their ground state (24 atoms, 80 k-points, 320-point k-mesh for the field's response in a reduced basis, spin-polarised): 46 min on 32 vCPUs (Intel Xeon).", "Together these used 50 vCPU-hours."]}}